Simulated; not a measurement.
{"fragment": "CH2CHC", "formula": "C3H3", "face": "θ-CuAl₂(101)", "about": "Part of a network of reactions for the thermal atomic layer deposition of CuAl2 on itself. The slab was cut from the crystal at rev-vdW-DF2's lattice (a = 6.044, c = 4.870 Å), and is 6.3 Å thick, with its lowest 42% of atoms held and Al and Cu outermost. In rev-vdW-DF2 its surface energy is 20% above that of the lowest face that was tried, (001), at chemical potentials midway between those of the film's equilibria with its two neighbouring solids. In rev-vdW-DF2's tests of this slab with Cl, CO and an adatom, a finer k-mesh than the energies' moved an energy of adsorption by up to 0.03 eV (2.5%), a wider cell (where the site was the same) by 0.01 eV (1.1%), and more held layers by 0.11 eV (10.4%), where the percentages are of those energies' mean size. By rev-vdW-DF2's static energies this ending would take up more Al even at the film's Al-poor limit, so a lone fragment here binds to a face that would probably be partly covered. The film is taken to be this form of the crystal, though it may grow in another, or be amorphous.", "method": "Plane-wave PAW DFT. rev-vdW-DF2 made the structures and vibrations, from starts that learned potentials proposed, and r²SCAN+rVV10, optB88-vdW and RPBE are single points on those structures. optB88-vdW is close kin to rev-vdW-DF2, so their agreement shows little, and RPBE has no dispersion, so it binds large fragments too weakly. A star marks what is adsorbed. Each fragment is alone in its cell on a clean face, where a film that grows is crowded and rough. Energies are electronic, with no zero-point energy unless they say so. The slab is Al48Cu24, with its lowest 30 atoms held, in a cell of 1.41 nm² by 22.5 Å, with a dipole correction. Its k-mesh is 2×2 shifted for structures and 3×3 shifted for energies, which are extrapolated from a Gaussian smearing of 0.2 eV. Each energy had a search for lower electronic states. rev-vdW-DF2's also tested for a magnet, and the other methods have spin only where it found one. Free molecules and solids were relaxed in rev-vdW-DF2 too, in cells and meshes of their own, and each method has one cutoff for them and the slab. Atoms count as bonded within 1.22 times the sum of their covalent radii plus 0.1 Å, and hollows of different stacking aren't told apart. Wavenumbers are with the slab held still, so by the reduced mass the stretch of a bond to one of its atoms is too low, by up to about half where that atom is much the lighter.", "search": "The learned potential PET-MAD relaxed 112 starts, which were made by docking it at random sites. It then tried 64 changes to the lowest. Another learned potential relaxed 144 more starts. DFT relaxed 2 of the proposed structures.", "known_errors": ["Against 9 binding energies of H, O and small molecules on Ru, Rh and Ir, derived from measurements, the mean absolute error was 0.33 eV (29% of the mean size) in rev-vdW-DF2, 0.49 (43%) in r²SCAN+rVV10, 0.33 (29%) in optB88-vdW and 0.29 (25%) in RPBE. In rev-vdW-DF2, all of them were too strong. RPBE's error is mostly that of NH₃ and two alkanes, which it binds too weakly or not at all. In rev-vdW-DF2, 7 differences between them of over 0.2 eV (0.61 on average) were 25% off, and 100% had the right sign. So rev-vdW-DF2 missed our pass mark (0.2 eV and 25%, with differences under 50% off and 85% right in sign). Trends between faces are barely tested. No measured case had a halogen, a precursor or a large ligand, or was on Mo or a compound.", "A random 75 early fragments were searched again, about three times as hard and from another seed. In rev-vdW-DF2 that found a state over 0.1 eV lower (3% of a mean formation energy) in 6 of them, by at most 0.8 eV. The larger ones among them had had about 50 to 65 starts on PET-MAD, where later ones have 112."], "first_starts_that_became_something_else_on_PET-MAD": {"cyclo[CCH2CH]*": 2}, "formation_energy_eV": {"reaction": "3 CH4(g) → CH2CHC* + 4.5 H2(g)", "rev-vdW-DF2": 3.72, "r²SCAN+rVV10": 4.03, "optB88-vdW": 3.65, "RPBE": 4.64, "range": "0.99 eV, 25% of their mean size (0.38 eV without RPBE)", "signs": "agree"}, "in_rev-vdW-DF2": {"bonded": "C to 2 Al and 1 Cu; C to 1 Cu; C to 1 Al", "bonds_to_the_slab_Å": {"C1–Al(s)": [1.99, 2.01], "C1–Cu(s)": [2.07], "C2–Cu(s)": [2.22], "C4–Al(s)": [2.07]}, "own_bonds_Å": {"C1–C2": 1.4, "C2–H3": 1.1, "C2–C4": 1.49, "C4–H5": 1.1, "C4–H6": 1.1}, "bader_charge_e": -2.03, "bader_charges_e": {"C1": -1.43, "C2": -0.08, "H3": 0.03, "C4": -0.59, "H5": 0.02, "H6": 0.02}, "work_function_eV": {"clean": 4.6, "with_it": 4.43}, "d_band_centre_of_the_bonded_atoms_when_clean_eV": -3.3, "largest_move_of_a_slab_atom_Å": 0.54, "structure_Å": "C1 0.00 0.00 0.78; C2 -1.12 0.23 1.58; H3 -1.58 -0.59 2.16; C4 -1.77 1.56 1.73; H5 -2.47 1.62 2.57; H6 -1.03 2.38 1.81; Al(s) 0.63 1.39 -0.53; Cu(s) -1.57 -0.41 -0.50; Al(s) 0.73 -1.71 0.06; Al(s) -2.75 2.09 -0.01"}, "run_times": ["a search for a fragment's poses with the learned potential PET-MAD (78 atoms): 495 s on 16 vCPUs (Intel Xeon).", "relaxations with a learned potential, and not DFT (78 atoms): 34 s on one shared H100.", "rev-vdW-DF2 relaxation of a slab, 3 runs (72 to 78 atoms): 53 to 86 s each on 16 vCPUs (AMD EPYC, Intel Xeon).", "rev-vdW-DF2 single point on a slab, with a search for lower electronic states, 3 runs (72 to 78 atoms): 18 to 304 s each on 16 vCPUs (AMD EPYC, Intel Xeon).", "r²SCAN+rVV10 single point on a slab, with a search for lower electronic states, 2 runs (72 to 78 atoms): 152 to 182 s each on 16 vCPUs (AMD EPYC, Intel Xeon).", "optB88-vdW single point on a slab, with a search for lower electronic states, 2 runs (72 to 78 atoms): 28 to 306 s each on 16 vCPUs (AMD EPYC, Intel Xeon).", "RPBE single point on a slab, with a search for lower electronic states, 2 runs (72 to 78 atoms): 21 to 67 s each on 16 vCPUs (AMD EPYC, Intel Xeon).", "rev-vdW-DF2 force constants of an adsorbate by finite differences in the DFT code (78 atoms): 432 s on 16 vCPUs (AMD EPYC)."]}